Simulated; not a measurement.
{"formula": "LiTa3O8", "space_group": "C2/c", "property": "surface energy and band edges", "of": {"face": "(0 1 0)", "termination": "2 O, with 2 O at 0.17 Å and 2 Ta at 0.44 Å beneath it as cut"}, "method": {"name": "r²SCAN on a slab, with HSE06 for the band edges that are marked so", "program": "dft", "known_error": "In our tests on ten faces, ionisation energies were on average 0.4 eV off in HSE06 and 0.8 in r²SCAN, and up to 1.1 and 1.7 too low (MgO), and seven faces' affinities 0.3 and 0.4 eV off on average, and up to 0.9 and 1.2; the surface energy is untested."}, "notes": ["The band edges are the crystal's own, and leave out the face's states in the gap.", "The cut breaks 16.8 Ta–O (2.02 to 2.27 Å) bonds per nm², for the two new faces together.", "The slab is bare and stoichiometric. A learned potential (PET-OMat) chose its cut and starting positions, from which r²SCAN relaxed it, with its middle held. A reconstruction may have been missed.", "The values leave out spin–orbit coupling.", "The remaining notes are on the crystal's structure and ground state.", "In a wide-gap oxide of Ti, V, Nb, Ta, Mo or W, the gap in r²SCAN is typically 0 to 15% below the measured edge of absorption, by our tests."], "caution": "Some of these results are doubtful; see the notes after them.", "structure": {"cell": {"a": 9.429, "b": 11.566, "c": 5.045, "beta": 90.94}, "sites": [["Li", "4e", 0, 0.1572, 0.25], ["Ta", "4e", 0, 0.6692, 0.25], ["Ta", "8f", 0.2406, 0.0868, 0.7463], ["O", "8f", 0.1166, 0.3219, 0.0754], ["O", "8f", 0.1167, 0.1969, 0.6048], ["O", "8f", 0.1325, 0.4365, 0.5817], ["O", "8f", 0.1461, 0.0491, 0.064]], "relaxed_in": "r²SCAN", "starting_structure": "a measured one from the Crystallography Open Database", "slab": {"atoms": 72, "thickness_A": 17.3, "surface_cell": {"a": 5.04, "b": 9.43, "gamma": 89.1}}}, "values": {"surface_energy_J_per_m2": 1.21, "ionisation_energy_eV": 9.46, "electron_affinity_eV": 5.53, "ionisation_energy_hse06_eV": 10.28, "electron_affinity_hse06_eV": 5.3, "gap_at_face_eV": 3.54, "filled_surface_states_above_valence_top_eV": 0.39, "tensile_surface_stress_averaged_over_directions_N_per_m": -1.6, "outer_atoms_move_out_from_slab_middle_A": {"O": 0.61}}, "ground_state": {"method": "r²SCAN", "program": "dft", "energy_above_hull_meV_per_atom": 0, "magnetic_order": "none"}, "notes_on_the_results": {"notes": ["Relaxing moves O atoms by up to 1.1 Å, so the values are of a face that has rearranged, and may no longer end as it was cut.", "Another cut of this face gives 1.2 J/m².", "The remaining notes are on the crystal's structure and ground state.", "The crystal's relaxation moved far from the starting structure."]}, "run_times": {"this_property": ["The learned potential PET-OMat, first guess at the structure, which DFT may not use (24 atoms): 7 s on 4 vCPUs (AMD EPYC).", "The learned potential PET-OMat, screening and relaxations of candidate slabs, 4 runs: from 3.0 min (at most 128 atoms, 1 face) to 9.3 min (at most 128 atoms, 13 faces) on 16 vCPUs (AMD EPYC), summing to 25 min.", "r²SCAN relaxation in a fixed cell, 8 runs (cell with vacuum): from 26 s (48 atoms, 8 k-points, 7 steps) to 2.2 min (144 atoms, 6 k-points, 9 steps) on 16 vCPUs (AMD EPYC), summing to 7.0 min.", "r²SCAN single point, 10 runs (cell with vacuum): from 12 s (48 atoms, 6 k-points) to 61 s (144 atoms, 6 k-points) on 16 vCPUs (AMD EPYC), summing to 4.2 min.", "r²SCAN single point, 5 runs: from 21 s (24 atoms, 54 k-points) to 36 s (48 atoms, 6 k-points, cell with vacuum) on 4 vCPUs (AMD EPYC), summing to 2.2 min.", "r²SCAN single point with band energies, 4 runs (cell with vacuum): from 45 s (72 atoms, 12 k-points, bands at 22 k-points) to 2.3 min (144 atoms, 6 k-points, bands at 17 k-points) on 16 vCPUs (AMD EPYC), summing to 4.8 min.", "r²SCAN single point with band energies, 2 runs (24 atoms, bands at 1 k-point): 10 s (24 k-points) and 12 s (30 k-points) on 4 vCPUs (AMD EPYC).", "HSE06 single point with band energies (24 atoms, 24 k-points, bands at 3 k-points): 33 s on 16 vCPUs (AMD EPYC).", "HSE06 single point, 3 runs (48 atoms, 6 k-points, cell with vacuum): 5.2 to 7.6 min each on 16 vCPUs (AMD EPYC), summing to 19 min.", "HSE06 single point (96 atoms, 2 k-points, cell with vacuum): 14 min on 32 vCPUs (AMD EPYC).", "Together these used 23 vCPU-hours.", "These runs were for 4 cuts of its faces together."]}}